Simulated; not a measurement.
{"material": "amorphous Ge₂₆Te₇₄", "nominal_atomic_percent": {"Ge": 26.0, "Te": 74.0}, "how_its_cells_were_made": "A learned potential (a NEP) cooled 6 melts of about 100 atoms (starting temperature 1200 K) at 0.7 K/ps, under 0.3 GPa, and another, PET-MAD, annealed them. VASP, in r²SCAN+rVV10 without spin, then relaxed each glass's atoms and volume at 0 K. The melts were cooled under a load, which was chosen to bring six trial glasses near their measured densities. So fast a quench leaves more disorder than a real glass has, and the composition may really crystallise or unmix.", "cell": "Number 6 of 6. One cell's values scatter about the glass's.", "atoms_in_the_cell": {"Ge": 26, "Te": 74}, "structure": {"method": "A learned potential's quench, last relaxed in r²SCAN+rVV10 by our DFT code.", "cubic_cell_side_angstrom": 15.017, "positions_angstrom": {"Ge": [[13.18, 3.29, 12.71], [5.32, 0.35, 0.68], [13.38, 3.02, 6.76], [11.3, 9.62, 4.68], [14.32, 12.96, 3.87], [9.3, 4.49, 11.54], [7.89, 10.26, 10.02], [10.4, 5.5, 5.11], [5.39, 1.51, 7.21], [3.88, 7.27, 4.9], [1.13, 4.61, 10.4], [3.54, 11.34, 11.08], [1.29, 3.6, 14.68], [3.27, 14.66, 4.9], [9.47, 10.95, 1.6], [2.19, 12.91, 1.78], [0.65, 5.51, 5.25], [8.56, 3.23, 7.44], [9.98, 11.61, 7.84], [4.82, 10.74, 2.66], [4.27, 6.28, 1.24], [7.47, 8.14, 3.82], [2.5, 4.19, 6.55], [9.12, 6.85, 8.46], [0.14, 10.01, 11.48], [0.46, 9.29, 3.82]], "Te": [[7.92, 12.7, 9.05], [6.38, 13.19, 3.05], [13.49, 10.79, 5.53], [5.39, 6.11, 13.85], [1.39, 8.04, 6.04], [9.75, 7.48, 14.24], [10.74, 2.5, 12.69], [2.42, 6.8, 9.66], [0.83, 11.96, 8.17], [12.15, 14.59, 3.6], [7.2, 13.6, 14.7], [14.83, 1.36, 11.97], [13.65, 5.34, 11.15], [11.92, 13.28, 7.4], [3.56, 0.14, 10.58], [1.53, 7.9, 12.16], [6.8, 2.57, 12.82], [13.56, 1.38, 8.84], [9.35, 13.35, 3.11], [14.93, 2.35, 4.72], [10.17, 3.35, 1.71], [1.16, 0.92, 14.39], [4.12, 2.55, 5.15], [11.04, 0.34, 9.11], [1.3, 12.29, 11.95], [2.59, 4.56, 12.63], [7.43, 1.35, 10.45], [6.05, 5.89, 3.12], [7.96, 5.47, 14.67], [6.12, 2.68, 1.64], [10.42, 4.33, 9.07], [5.33, 13.2, 11.51], [7.75, 0.59, 6.5], [6.27, 13.12, 5.81], [11.02, 2.96, 5.54], [9.68, 11.6, 14.03], [7.17, 6.58, 10.38], [4.14, 14.31, 7.96], [13.84, 7.31, 2.83], [2.52, 4.35, 1.83], [6.07, 3.38, 8.96], [6.97, 10.32, 12.47], [7.96, 5.57, 6.16], [13.83, 0.41, 1.42], [1.5, 9.72, 0.19], [9.26, 15.0, 0.8], [5.46, 9.4, 5.27], [14.17, 5.37, 7.47], [14.72, 12.8, 0.83], [4.31, 1.61, 13.6], [11.61, 9.44, 2.09], [4.43, 5.85, 7.31], [10.43, 9.66, 9.57], [6.42, 8.6, 8.58], [1.85, 2.72, 8.67], [4.41, 9.16, 12.25], [13.09, 10.05, 13.02], [14.68, 7.54, 0.14], [2.9, 8.4, 2.28], [2.93, 0.4, 2.12], [0.6, 14.87, 5.67], [13.76, 4.04, 0.12], [2.52, 11.89, 4.19], [9.09, 10.8, 5.44], [10.91, 6.64, 11.86], [7.25, 9.49, 1.43], [3.91, 11.9, 0.16], [12.54, 12.37, 11.54], [11.63, 13.59, 13.85], [10.28, 5.96, 2.56], [8.2, 2.41, 3.43], [14.26, 9.88, 9.01], [3.26, 10.74, 8.5], [11.94, 7.45, 6.04]]}}, "density": {"method": "The volume that VASP's r²SCAN+rVV10 gave after the learned potential's quench.", "known_error": "It was about 4% under the measured density in 32 chalcogenide glasses and films.", "g_per_cm3": 5.56}, "thermal_conductivity": {"method": "Calculated by the harmonic theory of Allen and Feldman, in r²SCAN+rVV10 without spin, by our plane-wave PAW DFT code. That relaxed the cell's atoms again at its volume, to 0.003 eV/Å, and found its force constants by perturbation theory, at 300 eV and Γ. They were interpolated to 4×4×4 wavevectors. The long-ranged forces of the Born charges are left out in this cell, and the levels there are smeared by 0.05 eV. A mode's diffusivity sums its couplings to the others by the heat flux, and we gave that sum's delta function a Gaussian's standard deviation of 0.27 meV, which is four spacings of the lower half of the modes. The modes have Bose–Einstein statistics, and the structure is frozen at every temperature. Anharmonicity, the long free paths of sound waves, any electrons' heat and a film's interfaces are left out.", "known_error": "It usually reads low, and it failed its check on changes. For about 35 chalcogenide glasses and films at room temperature, it gave a median of about 0.75 of the measured value, and 0.6 to 1.15 for eight in ten. Most bulk selenides read about 0.7, as did Ge₂Sb₂Te₅, the best-measured film, while one laboratory's films and two Te-rich glasses mostly read high. It followed the changes among bulk Ge–Ga–Se glasses, but among like tellurides it did worse than assuming none. Other temperatures are unchecked, and many such glasses soften or crystallise below 600 K.", "at_300_k_w_per_m_k": 0.136, "along_x_y_and_z_at_300_k_w_per_m_k": [0.155, 0.129, 0.126], "by_temperature_w_per_m_k": {"100 K": 0.129, "150 K": 0.133, "200 K": 0.135, "250 K": 0.136, "300 K": 0.136, "400 K": 0.137, "500 K": 0.137, "600 K": 0.137}, "notes_on_the_results": {"cautions": ["Its response to a field was very uneven, or off by over 10% by the program's estimate, so it was run again without the field."]}}, "run_times": ["r²SCAN+rVV10 relaxation, perturbation theory with a field and Allen–Feldman sums in our DFT code (100 atoms): 3,171 s on 16 vCPUs (AMD EPYC).", "r²SCAN+rVV10 relaxation, perturbation theory and Allen–Feldman sums in our DFT code (100 atoms): 3,403 s on 16 vCPUs (AMD EPYC)."]}